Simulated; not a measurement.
{"formula": "FeRuAlSi", "space_group": "F-43m", "property": "magnetocrystalline anisotropy and orbital moments", "method": {"name": "r²SCAN with spin–orbit coupling, in the projected form, by second variation, summed by tetrahedra", "program": "dft", "known_error": "On 20 ferromagnetic metals in our tests, given their measured structures and orders, it had the measured easy direction for 16 and the anisotropy constant within a factor of two for 10, but another order can reverse its sign. r²SCAN has no unique form for spins that can tilt. On 60 random magnets with small cells, in the DFT code but with smearing, older PAW data and coarser k-meshes, the spin–orbit part in its multicollinear form, which we trust less, differed from the projected form's by a median of 21%, and had the other sign for 6. In the projected form, second variation came within 10% of self-consistent runs for 56 of the 58 of those that had both."}, "notes": ["In the calculated order, spins are opposed in half of the Fe–Fe pairs at 4.06 Å and in all at 5.74 Å. The real crystal's pattern can be another.", "The anisotropy is for 0 K, and includes the dipolar energy. We haven't tested the orbital moments against measurements.", "The remaining notes are on the crystal's structure and ground state.", "r²SCAN puts the magnetic metals Cr, Fe and Co too low in energy beside many of their compounds, so one that has been made can seem unstable, most of all where that element is among its competing phases."], "caution": "The crystal's structure or ground state is in some doubt; see the notes after the results.", "values": {"anisotropy_constant_MJ_per_m3": 0.04, "anisotropy_energy_meV_per_magnetic_atom": 0.012, "easy_axis": "[1 −1 1]", "direction_is_clear_of_the_k_point_error": false, "orbital_moments_μB": {"spins along [1 −1 1]": {"Fe": 0.011}, "spins along [110]": {"Fe": 0.014}}}, "structure": {"cell": {"a": 5.736}, "sites": [["Fe", "4a", 0, 0, 0], ["Ru", "4b", 0.5, 0.5, 0.5], ["Al", "4c", 0.25, 0.25, 0.25], ["Si", "4d", 0.75, 0.75, 0.75]], "relaxed_in": "r²SCAN", "starting_structure": "a calculated one from the Alexandria database"}, "ground_state": {"method": "r²SCAN", "program": "dft", "energy_above_hull_meV_per_atom": 99, "magnetic_order": "antiferromagnetic", "kind_of_order_is_decided_in_this_method": false}, "notes_on_the_results": {"notes": ["Spin–orbit coupling is added to the collinear state by second variation. In r²SCAN the spin moments within atomic spheres are Fe ±0.53 μB.", "The easy axis comes out as [1 −1 1]. Spins at right angles to it, along [110], cost 0.0118 meV per magnetic atom more, so K = 0.0400 MJ/m³, to within about 0.0260 from the k-points and how they are summed. K is too near its error, so which direction is easier isn't settled. The order has less symmetry than the crystal, and this is for the domain whose spins are reversed by the shortest step along [101] and kept by that along [011].", "In meV per magnetic atom, the energy along [110] less that along [1 −1 1] is made of +0.0070 from spin–orbit coupling in second variation with smearing, +0.0058 from removing the smearing and −0.0009 from the dipolar fields between the atoms (without a sample's shape). Half the change in each element's spin–orbit energy is Fe −0.0034, Ru +0.0089, Al −0.0002, Si −0.0003. That splits what two elements cause together equally between them, and would add up to the first part if second order were exact. The shares leave out what removing the smearing adds, so they are at best a rough guide to which element causes the anisotropy.", "Orbital moments are means over a site's atoms, projected on orthogonalised (Löwdin) atomic orbitals, in second variation, and positive where parallel to the atom's spin.", "The dipolar part is summed over the spin density of the run without spin–orbit coupling. It leaves out each atom's field on itself, taking an atom to be all the points that lie nearest to it. With touching spheres as the atoms, it would be −0.0010 meV per magnetic atom, in place of −0.0009.", "In its projected form, r²SCAN sees the spin density only along the direction that is being tested, so a tilt of the spins away from that direction has no exchange field.", "The finest k-mesh has 4,000 points. The directions' energies are summed on it by tetrahedra, which have no smearing but converge more slowly with the k-mesh. The density, the spin and orbital moments and the elements' shares have a Gaussian smearing of 0.1 eV. The PAW data and the cutoff, of 561 eV, are the defaults of the DFT code.", "The remaining notes are on the crystal's structure and ground state.", "The magnetic order is undecided, since the lowest states are too close to rank with confidence. DFT often gives a metal weak moments that the real one lacks, so this one's may not be real."]}, "run_times": {"this_property": ["r²SCAN single point (8 atoms, 500 k-points, spin-polarised): 22 s on 4 vCPUs (Intel Xeon).", "NumPy and SciPy, dipolar sum over the spin density: 2 s on 4 vCPUs (Intel Xeon).", "r²SCAN single point with force-theorem magnetic anisotropy, continued from the converged state (8 atoms, 500 k-points, 4,000-point k-mesh for the non-self-consistent bands, spin-polarised): 2.1 min on 4 vCPUs (Intel Xeon).", "Together these used 10 vCPU-minutes."]}}